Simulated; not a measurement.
{"formula": "KInP2S7", "space_group": "C2", "property": "lattice thermal conductivity", "of": {"temperature_K": 300}, "method": {"name": "harmonic phonons by finite displacements in r²SCAN", "program": "Our DFT code for the forces and phonopy 4.13 for the interpolation, with our own scripts for the force constants and sums", "known_error": "In our tests of r²SCAN, 11 of 136 crystals with a measured structure had an imaginary mode, and in 7 crystals whose lowest mode was at 20i to 73i cm⁻¹, VASP's lay within 9 cm⁻¹ of it."}, "notes": ["Wavevectors q are in the reciprocal axes of the conventional cell.", "The remaining notes are on the crystal's structure and ground state.", "The gap in r²SCAN is typically 20 to 30% too narrow, by our tests."], "caution": "Some of these results are doubtful; see the notes after them.", "structure": {"cell": {"a": 8.796, "b": 10.097, "c": 6.415, "beta": 98.08}, "sites": [["K", "2a", 0, 0, 0], ["In", "2b", 0, 0.5846, 0.5], ["P", "4c", 0.2003, 0.2471, 0.586], ["S", "2b", 0, 0.1257, 0.5], ["S", "4c", 0.1493, 0.4095, 0.748], ["S", "4c", 0.1726, 0.6248, 0.2072], ["S", "4c", 0.197, 0.772, 0.6721]], "relaxed_in": "r²SCAN", "starting_structure": "a measured one from the Crystallography Open Database"}, "values": {"conductivity_W_per_m_K": null}, "ground_state": {"method": "r²SCAN", "program": "our DFT code", "energy_above_hull_meV_per_atom": 0, "magnetic_order": "none"}, "notes_on_the_results": {"notes": ["No conductivity was calculated, since the Boltzmann equation needs every phonon to be real.", "There are imaginary modes at 1 of the 6 wavevectors that were calculated. The lowest calculated mode is 17i cm⁻¹ at q = (1, 0, 1/2). It has 59% of its kinetic energy on K and 31% on S. K moves furthest. So the crystal would probably distort at 0 K, unless zero-point motion prevents it. Heat can make such a structure stable, which harmonic phonons can't show."]}, "run_times": {"this_property": ["Our DFT code, r²SCAN single point, 37 runs (11 atoms, 64 k-points): 16 to 26 s each on 4 vCPUs, summing to 13 min.", "Our DFT code, r²SCAN single point, 118 runs (22 atoms, 32 k-points): 7 to 16 s each on 16 vCPUs (AMD EPYC), summing to 24 min.", "Our DFT code, r²SCAN DFPT permittivity and Born charges with their ground state (11 atoms, 54 k-points, further k-points of its own for the field's response): 13 s on 16 vCPUs (AMD EPYC).", "phonopy, phonon spectrum and thermal properties from given force constants (11 atoms): 2 s on 4 vCPUs (AMD EPYC).", "phonopy, phonon density of states from given force constants (11 atoms): 1 s on 4 vCPUs (AMD EPYC).", "Together these used 7.2 vCPU-hours."]}}